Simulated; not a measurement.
{"formula": "LiNbO3", "space_group": "R3c", "property": "point defect", "of": {"defect": "Cu on Nb's site"}, "method": {"name": "DD-RSH-CAM supercell at one k-point, with the atoms relaxed from where r²SCAN left them after a search in PBEsol, and corrected for its size, with r²SCAN's changes of energy in a larger supercell of 190 atoms", "program": "VASP 6.6.1, with our DFT code for the band gap and the permittivities, and pydefect 0.10.1 for the correction", "known_error": "Only four levels of V to Ni in semiconductors were checked, which were 0.5 eV from measured ones on average and up to 1.2; those tests had no larger supercell and no relaxation in the hybrid. This method failed a later check on 3d metals on a host atom's site, though it would have passed without the cases in Ge. It missed 4 of 13 measured levels, and we allowed at most a fifth. With each missed one put at a band edge, it was off by 27% of the gap on average, and a guess of mid-gap by 28%. That leaves out 32 more, which it hadn't settled or hadn't been run for. Of the 8 in hosts other than Ge it missed 1, and was off by 19%, against that guess's 23%."}, "notes": ["Charges from +4 to −4 were calculated, in a supercell of 80 atoms whose images lie 10.3 Å apart. There, at one mean-value k-point, away from Γ, VASP relaxed 62 defect structures with PBEsol, and then, with r²SCAN, the best at each charge that the defect held. A relaxation stops, often at its first step in the second functional, once it is predicted to gain under 4 meV more in the first or 8 meV in the second, and that gain is counted. One that runs out of steps may have up to 50 meV left. The size correction (after Kumagai and Oba) uses a static permittivity of 24 to 39 by axis.", "The remaining notes are on the crystal's structure and ground state.", "In a wide-gap oxide of Ti, V, Nb, Ta, Mo or W, the gap in r²SCAN is typically 0 to 15% below the measured edge of absorption, by our tests."], "caution": "Some of these results are doubtful; see the notes after them.", "structure": {"cell": {"a": 5.137, "c": 13.885}, "sites": [["Li", "6a", 0, 0, 0], ["Nb", "6a", 0, 0, 0.2178], ["O", "18b", 0.0448, 0.3436, 0.2808]], "relaxed_in": "r²SCAN", "starting_structure": "a measured one from the Crystallography Open Database"}, "values": {"stable_charges": null, "transition_levels": null}, "ground_state": {"method": "r²SCAN", "program": "our DFT code", "energy_above_hull_meV_per_atom": 0, "magnetic_order": "none"}, "notes_on_the_results": {"notes": ["VASP then relaxed the perfect cell and nine of the defect's structures in DD-RSH-CAM, on the same lattice. The perfect cell's atoms moved by up to 0.04 Å, which gained 0.47 eV, and the defect's structures were given the same moves beforehand. The valence-band top is the perfect cell's highest level, moved by r²SCAN's step from its k-point to the true top. The gap of 6.21 eV is DD-RSH-CAM's by our DFT code on r²SCAN's structure, plus the 0.15 eV by which relaxing widened it at the cell's k-point. DD-RSH-CAM's share of exact exchange falls from 100% at short range to 20% at long range, which is the inverse of the crystal's electronic permittivity, and is half way between at 0.3 Å. Where a band edge is made of d levels whose shell isn't full, DD-RSH-CAM's gap can be far too wide: by 1 to 3 eV in the monoxides from MnO to NiO (Liu et al., 2020, J. Phys.: Condens. Matter 32, 015502). In our tests it is 0.7 eV too wide in TiO₂, whose shell is empty, and in LiCoO₂, whose cobalt has no moment, it is 6.5 eV where HSE06 gives 4.2.", "With r²SCAN, VASP also relaxed the states that are stable or nearly so in a larger supercell, of 190 atoms whose images lie 13.7 Å apart, and corrected them likewise. That changed their energies by +0.21 eV at +4, +0.28 eV at +3, +0.04 eV at +2, −0.04 eV at +1, 0.00 eV at 0, −0.02 eV at −1, +0.04 eV at −2, +0.06 eV at −3 and +0.08 eV at −4. DD-RSH-CAM wasn't run in that cell, and its energies at those charges are given the same changes.", "Its levels in DD-RSH-CAM aren't settled, since not every run finished soundly.", "Counting from the valence-band top, the study from r²SCAN's energies, in HSE06's gap of 5.0 eV, has (+4/+2) at 0.84 eV; (+2/+1) at 1.33 eV; (+1/−2) at 1.55 eV; (−2/−3) at 2.65 eV; (−3/−4) at 3.82 eV. That puts (+4/+2) 4.19 eV, (+2/+1) 3.70 eV, (+1/−2) 3.49 eV, (−2/−3) 2.38 eV and (−3/−4) 1.21 eV below HSE06's conduction-band bottom.", "These further numbers aren't settled. By DD-RSH-CAM's own states, at +4, +3, +1, 0, −1, −2, −3 and −4, (+4/+3) lies 2.00 eV above the valence-band top, (+3/+1) lies 2.01 eV above the valence-band top, (+1/−1) lies 2.40 eV above the valence-band top, (−1/−3) lies 2.45 eV above the valence-band top and (−3/−4) lies 0.19 eV below the conduction-band bottom.", "The functionals r²SCAN and HSE06 agree that this defect can turn positive (a donor level) or negative (an acceptor level), but not on its charges: in r²SCAN it is stable at a charge of +4, +2, +1, −2, −3 and −4; in HSE06 at +4, +3, +2, +1, −2, −3 and −4. A level counts here however deep it is, and needn't dope the crystal. Further charges may be stable in each. The defect has no settled list of charges in DD-RSH-CAM. Of the levels that can be compared, (−2/−3) differs most: r²SCAN and HSE06 put it 53% and 42% of the way up their gaps, and differ by 11% of the gap. Levels that aren't settled in DD-RSH-CAM are left out of this comparison, and the functionals may differ more on those. These results aren't independent: each hybrid starts from r²SCAN's structures and spins and tries no other charge, and r²SCAN takes HSE06's band edges."]}, "run_times": {"this_property": ["Our DFT code, r²SCAN DFPT permittivity and Born charges with their ground state (10 atoms, 108 k-points, further k-points of its own for the field's response): 11 s on 4 vCPUs (Intel Xeon).", "Our DFT code, RPA@r²SCAN dielectric matrix at one q-point with its ground state (10 atoms, 4 k-points, 950 empty bands, 150 eV screening cutoff): 3 s on 16 vCPUs (AMD EPYC).", "Our DFT code, DD-RSH-CAM single point (10 atoms, 4×4×4 k-mesh): 25 s on 16 vCPUs (AMD EPYC).", "Our DFT code, DD-RSH-CAM's screened stand-in single point with band energies (10 atoms, 4×4×4 k-mesh, bands at 5 k-points): 25 s on 16 vCPUs (AMD EPYC).", "Our DFT code, r²SCAN single point (10 atoms, 108 k-points): 6 s on 4 vCPUs (AMD EPYC).", "Our DFT code, HSE06 single point with band energies (10 atoms, 4×4×4 k-mesh, bands at 5 k-points): 23 s on 16 vCPUs (AMD EPYC).", "Our DFT code, r²SCAN single point with band energies (10 atoms, 6×6×6 k-mesh, bands at 4 k-points): 8 s on 4 vCPUs (AMD EPYC).", "Our DFT code, r²SCAN DFPT Γ-point phonons, permittivity and Born charges with their ground state (10 atoms, 108 k-points, further k-points of its own for the field's response): 26 s on 4 vCPUs (AMD EPYC 9R45).", "pydefect, finite-size charge corrections, 76 runs: 1 to 3 s each on 4 vCPUs, summing to 2.8 min.", "Its runs, timed or not, include those on the perfect crystal, and the semilocal search for the defect's structures."]}}